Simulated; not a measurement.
{"formula": "C16H20CoO10", "space_group": "P-1", "property": "infrared spectrum", "method": {"name": "r²SCAN+rVV10, from the harmonic vibrations at Γ and the Born charges, with those charges from Berry phases, and with the electronic permittivity in HSE06", "program": "dft", "known_error": "In our tests of r²SCAN on 200 measured infrared and Raman lines of 41 crystals, half of the frequencies were within 1.6% and nine in ten within 7%, soft ones worst, but no intensity was compared with a measurement; none of those tests was on a magnet."}, "notes": ["In our tests HSE06's electronic permittivity was 5% below the measured one in MnO, and 7 to 25% below PBEsol+U's in four oxides.", "By symmetry, the optical modes are 69Ag, seen in Raman spectra alone; and 69Au, seen in infrared spectra alone.", "Only a few kinds of bond are examined in naming a mode's motion, so it may also stretch others.", "The lines are at their harmonic, transverse frequencies. Stability away from Γ wasn't calculated. Intensities are areas, averaged over directions and for a mole of the formula as it's written. A relative one has the largest as 100, and is null where symmetry forbids the line. Only the main shares of the kinetic energy are given.", "Harmonic stretches of bonds to H lie several per cent above the real ones.", "The remaining notes are on the crystal's structure and ground state.", "Without a U, the gap in r²SCAN+rVV10 of a compound with moments on an open d shell can be several times too narrow.", "r²SCAN+rVV10 can choose the wrong magnetic order, or give one to a crystal that really has none."], "caution": "The crystal's structure or ground state is in some doubt; see the notes after the results.", "structure": {"cell": {"a": 4.84, "b": 5.475, "c": 15.139, "alpha": 86.7, "beta": 82.87, "gamma": 85.51}, "sites": [["Co", "1a", 0, 0, 0], ["H", "2i", 0.0603, 0.6721, 0.4033], ["H", "2i", 0.0851, 0.3072, 0.3026], ["H", "2i", 0.2561, 0.6297, 0.9418], ["H", "2i", 0.2272, 0.2783, 0.7182], ["H", "2i", 0.2418, 0.292, 0.8742], ["H", "2i", 0.2833, 0.6296, 0.5026], ["H", "2i", 0.3471, 0.4584, 0.2311], ["H", "2i", 0.442, 0.7095, 1.0144], ["H", "2i", 0.4682, 0.064, 0.8813], ["H", "2i", 0.4342, 0.4199, 0.3764], ["C", "2i", 0.0766, 0.1626, 0.6009], ["C", "2i", 0.0858, 0.9844, 0.5373], ["C", "2i", 0.0789, 0.2635, 0.1636], ["C", "2i", 0.2395, 0.1369, 0.6702], ["C", "2i", 0.2356, 0.29, 0.2428], ["C", "2i", 0.2672, 0.7761, 0.5484], ["C", "2i", 0.4208, 0.9282, 0.6788], ["C", "2i", 0.4322, 0.7465, 0.6176], ["O", "2i", 0.1375, 0.5972, 0.8412], ["O", "2i", 0.1791, 0.1054, 0.1084], ["O", "2i", 0.2536, 0.6776, 0.0039], ["O", "2i", 0.316, 0.1632, 0.9141], ["O", "2i", 0.4258, 0.0822, 0.2517]], "relaxed_in": "r²SCAN+rVV10", "starting_structure": "a measured one from the Crystallography Open Database"}, "values": {"infrared_active_lines": 69, "strongest_line_cm-1": 3504, "its_intensity_km_per_mol": 4073, "total_intensity_km_per_mol": 23723, "highest_polar_longitudinal_frequency_cm-1": 3581, "lines": [{"frequency_cm-1": 44, "symmetry": "Au", "relative_intensity": 0, "raman_active": false, "kinetic_energy": "C 47%, O 29%, Co 19%"}, {"frequency_cm-1": 60, "symmetry": "Ag", "relative_intensity": null, "raman_active": true, "kinetic_energy": "C 61%, O 34%", "motion": "turns C₁₆H₁₂O₆ groups"}, {"frequency_cm-1": 68, "symmetry": "Au", "relative_intensity": 0, "raman_active": false, "kinetic_energy": "C 49%, O 31%, Co 15%"}, {"frequency_cm-1": 86, "symmetry": "Ag", "relative_intensity": null, "raman_active": true, "kinetic_energy": "C 49%, O 44%", "motion": "turns C₁₆H₁₂O₆ groups"}, {"frequency_cm-1": 106, "symmetry": "Ag", "relative_intensity": null, "raman_active": true, "kinetic_energy": "O 86%"}, {"frequency_cm-1": 110, "symmetry": "Au", "relative_intensity": 0, "raman_active": false, "kinetic_energy": "C 61%, O 22%", "motion": "bends C₁₆H₁₂O₆ groups"}, {"frequency_cm-1": 114, "symmetry": "Au", "relative_intensity": 0, "raman_active": false, "kinetic_energy": "C 59%, O 24%", "motion": "bends C₁₆H₁₂O₆ groups"}, {"frequency_cm-1": 131, "symmetry": "Ag", "relative_intensity": null, "raman_active": true, "kinetic_energy": "C 61%, O 22%, H 17%", "motion": "turns C₁₆H₁₂O₆ groups"}, {"frequency_cm-1": 131, "symmetry": "Au", "relative_intensity": 1, "raman_active": false, "kinetic_energy": "O 44%, C 28%, Co 23%"}, {"frequency_cm-1": 135, "symmetry": "Ag", "relative_intensity": null, "raman_active": true, "kinetic_energy": "O 50%, C 38%"}, {"frequency_cm-1": 140, "symmetry": "Au", "relative_intensity": 0, "raman_active": false, "kinetic_energy": "O 65%, Co 18%"}, {"frequency_cm-1": 147, "symmetry": "Ag", "relative_intensity": null, "raman_active": true, "kinetic_energy": "O 78%, C 16%"}, {"frequency_cm-1": 171, "symmetry": "Au", "relative_intensity": 0, "raman_active": false, "kinetic_energy": "O 71%, C 16%", "motion": "bends C₁₆H₁₂O₆ groups"}, {"frequency_cm-1": 172, "symmetry": "Ag", "relative_intensity": null, "raman_active": true, "kinetic_energy": "O 54%, C 40%", "motion": "bends C₁₆H₁₂O₆ groups"}, {"frequency_cm-1": 186, "symmetry": "Au", "relative_intensity": 2, "raman_active": false, "kinetic_energy": "O 58%, C 17%"}, {"frequency_cm-1": 190, "symmetry": "Ag", "relative_intensity": null, "raman_active": true, "kinetic_energy": "O 61%, C 30%", "motion": "bends C₁₆H₁₂O₆ groups"}, {"frequency_cm-1": 194, "symmetry": "Au", "relative_intensity": 0, "raman_active": false, "kinetic_energy": "O 53%, Co 34%"}, {"frequency_cm-1": 197, "symmetry": "Ag", "relative_intensity": null, "raman_active": true, "kinetic_energy": "O 83%"}, {"frequency_cm-1": 212, "symmetry": "Au", "relative_intensity": 0, "raman_active": false, "kinetic_energy": "C 43%, O 31%", "motion": "bends C₁₆H₁₂O₆ groups"}, {"frequency_cm-1": 216, "symmetry": "Au", "relative_intensity": 0, "raman_active": false, "kinetic_energy": "O 55%, Co 26%"}, {"frequency_cm-1": 218, "symmetry": "Ag", "relative_intensity": null, "raman_active": true, "kinetic_energy": "O 82%", "motion": "shifts H₂O groups"}, {"frequency_cm-1": 233, "symmetry": "Ag", "relative_intensity": null, "raman_active": true, "kinetic_energy": "O 65%, C 18%, H 17%"}, {"frequency_cm-1": 237, "symmetry": "Au", "relative_intensity": 4, "raman_active": false, "kinetic_energy": "O 44%, H 28%, C 27%", "motion": "bends C₁₆H₁₂O₆ groups"}, {"frequency_cm-1": 240, "symmetry": "Ag", "relative_intensity": null, "raman_active": true, "kinetic_energy": "C 39%, H 31%, O 31%", "motion": "bends C₁₆H₁₂O₆ groups"}, {"frequency_cm-1": 245, "symmetry": "Au", "relative_intensity": 5, "raman_active": false, "kinetic_energy": "O 68%, H 18%"}, {"frequency_cm-1": 274, "symmetry": "Ag", "relative_intensity": null, "raman_active": true, "kinetic_energy": "O 70%, C 17%", "motion": "shifts H₂O groups"}, {"frequency_cm-1": 278, "symmetry": "Au", "relative_intensity": 2, "raman_active": false, "kinetic_energy": "O 77%", "motion": "shifts H₂O groups"}, {"frequency_cm-1": 290, "symmetry": "Ag", "relative_intensity": null, "raman_active": true, "kinetic_energy": "O 86%", "motion": "shifts H₂O groups"}, {"frequency_cm-1": 302, "symmetry": "Au", "relative_intensity": 0, "raman_active": false, "kinetic_energy": "C 66%, O 26%", "motion": "bends C₁₆H₁₂O₆ groups"}, {"frequency_cm-1": 329, "symmetry": "Ag", "relative_intensity": null, "raman_active": true, "kinetic_energy": "O 51%, C 43%", "motion": "bends C₁₆H₁₂O₆ groups"}, {"frequency_cm-1": 345, "symmetry": "Au", "relative_intensity": 5, "raman_active": false, "kinetic_energy": "O 50%, C 33%", "motion": "bends C₁₆H₁₂O₆ groups"}, {"frequency_cm-1": 354, "symmetry": "Au", "relative_intensity": 6, "raman_active": false, "kinetic_energy": "O 62%, Co 24%", "motion": "shifts H₂O groups"}, {"frequency_cm-1": 380, "symmetry": "Au", "relative_intensity": 6, "raman_active": false, "kinetic_energy": "O 63%, Co 33%", "motion": "shifts H₂O groups"}, {"frequency_cm-1": 382, "symmetry": "Ag", "relative_intensity": null, "raman_active": true, "kinetic_energy": "O 71%, C 20%", "motion": "shifts H₂O groups"}, {"frequency_cm-1": 401, "symmetry": "Ag", "relative_intensity": null, "raman_active": true, "kinetic_energy": "C 75%", "motion": "bends C₁₆H₁₂O₆ groups"}, {"frequency_cm-1": 403, "symmetry": "Au", "relative_intensity": 2, "raman_active": false, "kinetic_energy": "C 49%, O 39%", "motion": "bends C₁₆H₁₂O₆ groups"}, {"frequency_cm-1": 417, "symmetry": "Au", "relative_intensity": 0, "raman_active": false, "kinetic_energy": "C 72%, H 27%", "motion": "bends C₁₆H₁₂O₆ groups"}, {"frequency_cm-1": 421, "symmetry": "Ag", "relative_intensity": null, "raman_active": true, "kinetic_energy": "C 58%, O 36%", "motion": "bends C₁₆H₁₂O₆ groups"}, {"frequency_cm-1": 439, "symmetry": "Ag", "relative_intensity": null, "raman_active": true, "kinetic_energy": "C 75%, H 25%", "motion": "bends C₁₆H₁₂O₆ groups"}, {"frequency_cm-1": 463, "symmetry": "Ag", "relative_intensity": null, "raman_active": true, "kinetic_energy": "C 58%, O 29%", "motion": "bends C₁₆H₁₂O₆ groups"}, {"frequency_cm-1": 487, "symmetry": "Ag", "relative_intensity": null, "raman_active": true, "kinetic_energy": "H 77%, O 20%", "motion": "turns H₂O groups"}, {"frequency_cm-1": 503, "symmetry": "Au", "relative_intensity": 5, "raman_active": false, "kinetic_energy": "C 49%, H 42%", "motion": "bends C₁₆H₁₂O₆ groups"}, {"frequency_cm-1": 507, "symmetry": "Au", "relative_intensity": 22, "raman_active": false, "kinetic_energy": "H 65%, C 19%, O 15%", "motion": "turns H₂O groups"}, {"frequency_cm-1": 533, "symmetry": "Ag", "relative_intensity": null, "raman_active": true, "kinetic_energy": "C 54%, H 45%", "motion": "bends C₁₆H₁₂O₆ groups"}, {"frequency_cm-1": 544, "symmetry": "Ag", "relative_intensity": null, "raman_active": true, "kinetic_energy": "O 51%, C 35%", "motion": "bends C₁₆H₁₂O₆ groups"}, {"frequency_cm-1": 545, "symmetry": "Au", "relative_intensity": 0, "raman_active": false, "kinetic_energy": "O 49%, C 26%, H 24%", "motion": "bends C₁₆H₁₂O₆ groups"}, {"frequency_cm-1": 557, "symmetry": "Au", "relative_intensity": 17, "raman_active": false, "kinetic_energy": "H 80%", "motion": "turns H₂O groups"}, {"frequency_cm-1": 587, "symmetry": "Au", "relative_intensity": 0, "raman_active": false, "kinetic_energy": "C 57%, O 37%", "motion": "bends C₁₆H₁₂O₆ groups"}, {"frequency_cm-1": 591, "symmetry": "Ag", "relative_intensity": null, "raman_active": true, "kinetic_energy": "H 84%", "motion": "turns H₂O groups"}, {"frequency_cm-1": 616, "symmetry": "Ag", "relative_intensity": null, "raman_active": true, "kinetic_energy": "C 44%, H 37%, O 20%", "motion": "bends C₁₆H₁₂O₆ groups"}, {"frequency_cm-1": 619, "symmetry": "Au", "relative_intensity": 3, "raman_active": false, "kinetic_energy": "C 46%, H 31%, O 23%", "motion": "bends C₁₆H₁₂O₆ groups"}, {"frequency_cm-1": 645, "symmetry": "Ag", "relative_intensity": null, "raman_active": true, "kinetic_energy": "C 88%", "motion": "bends C₁₆H₁₂O₆ groups"}, {"frequency_cm-1": 661, "symmetry": "Au", "relative_intensity": 0, "raman_active": false, "kinetic_energy": "C 90%", "motion": "bends C₁₆H₁₂O₆ groups"}, {"frequency_cm-1": 677, "symmetry": "Ag", "relative_intensity": null, "raman_active": true, "kinetic_energy": "H 79%", "motion": "turns H₂O groups"}, {"frequency_cm-1": 689, "symmetry": "Au", "relative_intensity": 27, "raman_active": false, "kinetic_energy": "H 78%", "motion": "turns H₂O groups"}, {"frequency_cm-1": 689, "symmetry": "Ag", "relative_intensity": null, "raman_active": true, "kinetic_energy": "C 44%, O 36%, H 21%", "motion": "bends C₁₆H₁₂O₆ groups"}, {"frequency_cm-1": 698, "symmetry": "Au", "relative_intensity": 1, "raman_active": false, "kinetic_energy": "H 83%", "motion": "turns H₂O groups"}, {"frequency_cm-1": 724, "symmetry": "Au", "relative_intensity": 0, "raman_active": false, "kinetic_energy": "C 79%, H 20%", "motion": "bends C₁₆H₁₂O₆ groups"}, {"frequency_cm-1": 732, "symmetry": "Au", "relative_intensity": 7, "raman_active": false, "kinetic_energy": "C 36%, O 33%, H 31%", "motion": "bends C₁₆H₁₂O₆ groups"}, {"frequency_cm-1": 737, "symmetry": "Ag", "relative_intensity": null, "raman_active": true, "kinetic_energy": "C 77%, H 22%", "motion": "bends C₁₆H₁₂O₆ groups"}, {"frequency_cm-1": 753, "symmetry": "Ag", "relative_intensity": null, "raman_active": true, "kinetic_energy": "C 56%, O 34%", "motion": "bends C₁₆H₁₂O₆ groups"}, {"frequency_cm-1": 802, "symmetry": "Au", "relative_intensity": 4, "raman_active": false, "kinetic_energy": "H 65%, C 35%", "motion": "bends C₁₆H₁₂O₆ groups"}, {"frequency_cm-1": 812, "symmetry": "Ag", "relative_intensity": null, "raman_active": true, "kinetic_energy": "H 96%", "motion": "turns H₂O groups"}, {"frequency_cm-1": 816, "symmetry": "Ag", "relative_intensity": null, "raman_active": true, "kinetic_energy": "H 69%, C 30%", "motion": "bends C₁₆H₁₂O₆ groups"}, {"frequency_cm-1": 823, "symmetry": "Au", "relative_intensity": 4, "raman_active": false, "kinetic_energy": "H 67%, C 33%", "motion": "bends C₁₆H₁₂O₆ groups"}, {"frequency_cm-1": 848, "symmetry": "Ag", "relative_intensity": null, "raman_active": true, "kinetic_energy": "H 54%, C 45%", "motion": "bends C₁₆H₁₂O₆ groups"}, {"frequency_cm-1": 850, "symmetry": "Au", "relative_intensity": 5, "raman_active": false, "kinetic_energy": "H 54%, C 26%, O 19%"}, {"frequency_cm-1": 859, "symmetry": "Au", "relative_intensity": 2, "raman_active": false, "kinetic_energy": "H 50%, C 30%, O 20%"}, {"frequency_cm-1": 877, "symmetry": "Ag", "relative_intensity": null, "raman_active": true, "kinetic_energy": "C 63%, O 27%", "motion": "stretches C–C symmetrically"}, {"frequency_cm-1": 905, "symmetry": "Ag", "relative_intensity": null, "raman_active": true, "kinetic_energy": "H 88%", "motion": "turns H₂O groups"}, {"frequency_cm-1": 925, "symmetry": "Ag", "relative_intensity": null, "raman_active": true, "kinetic_energy": "H 79%", "motion": "turns H₂O groups"}, {"frequency_cm-1": 932, "symmetry": "Au", "relative_intensity": 0, "raman_active": false, "kinetic_energy": "H 74%, C 26%", "motion": "bends C₁₆H₁₂O₆ groups"}, {"frequency_cm-1": 932, "symmetry": "Ag", "relative_intensity": null, "raman_active": true, "kinetic_energy": "H 69%, C 30%", "motion": "bends C₁₆H₁₂O₆ groups"}, {"frequency_cm-1": 955, "symmetry": "Au", "relative_intensity": 1, "raman_active": false, "kinetic_energy": "C 37%, O 33%, H 31%"}, {"frequency_cm-1": 967, "symmetry": "Au", "relative_intensity": 0, "raman_active": false, "kinetic_energy": "H 73%, C 26%", "motion": "bends C₁₆H₁₂O₆ groups"}, {"frequency_cm-1": 975, "symmetry": "Ag", "relative_intensity": null, "raman_active": true, "kinetic_energy": "O 39%, H 31%, C 30%"}, {"frequency_cm-1": 979, "symmetry": "Ag", "relative_intensity": null, "raman_active": true, "kinetic_energy": "H 75%, C 25%", "motion": "bends C₁₆H₁₂O₆ groups"}, {"frequency_cm-1": 1003, "symmetry": "Au", "relative_intensity": 5, "raman_active": false, "kinetic_energy": "H 78%, O 15%", "motion": "turns H₂O groups"}, {"frequency_cm-1": 1014, "symmetry": "Au", "relative_intensity": 0, "raman_active": false, "kinetic_energy": "C 86%", "motion": "bends C₁₆H₁₂O₆ groups"}, {"frequency_cm-1": 1027, "symmetry": "Ag", "relative_intensity": null, "raman_active": true, "kinetic_energy": "C 68%, H 31%", "motion": "bends C₁₆H₁₂O₆ groups"}, {"frequency_cm-1": 1030, "symmetry": "Au", "relative_intensity": 0, "raman_active": false, "kinetic_energy": "C 50%, H 44%", "motion": "bends C₁₆H₁₂O₆ groups"}, {"frequency_cm-1": 1030, "symmetry": "Ag", "relative_intensity": null, "raman_active": true, "kinetic_energy": "C 50%, H 45%", "motion": "bends C₁₆H₁₂O₆ groups"}, {"frequency_cm-1": 1039, "symmetry": "Au", "relative_intensity": 0, "raman_active": false, "kinetic_energy": "C 64%, H 32%", "motion": "stretches C–C"}, {"frequency_cm-1": 1074, "symmetry": "Ag", "relative_intensity": null, "raman_active": true, "kinetic_energy": "C 53%, O 38%", "motion": "stretches C–O"}, {"frequency_cm-1": 1076, "symmetry": "Au", "relative_intensity": 10, "raman_active": false, "kinetic_energy": "C 51%, O 36%", "motion": "stretches C–O"}, {"frequency_cm-1": 1138, "symmetry": "Ag", "relative_intensity": null, "raman_active": true, "kinetic_energy": "H 79%, C 20%", "motion": "bends C₁₆H₁₂O₆ groups"}, {"frequency_cm-1": 1160, "symmetry": "Au", "relative_intensity": 2, "raman_active": false, "kinetic_energy": "H 66%, C 34%", "motion": "bends C₁₆H₁₂O₆ groups"}, {"frequency_cm-1": 1188, "symmetry": "Au", "relative_intensity": 3, "raman_active": false, "kinetic_energy": "H 87%", "motion": "bends C₁₆H₁₂O₆ groups"}, {"frequency_cm-1": 1217, "symmetry": "Ag", "relative_intensity": null, "raman_active": true, "kinetic_energy": "H 77%, C 17%", "motion": "bends C₁₆H₁₂O₆ groups"}, {"frequency_cm-1": 1243, "symmetry": "Au", "relative_intensity": 3, "raman_active": false, "kinetic_energy": "H 86%", "motion": "bends C₁₆H₁₂O₆ groups"}, {"frequency_cm-1": 1244, "symmetry": "Ag", "relative_intensity": null, "raman_active": true, "kinetic_energy": "H 91%", "motion": "bends C₁₆H₁₂O₆ groups"}, {"frequency_cm-1": 1265, "symmetry": "Au", "relative_intensity": 33, "raman_active": false, "kinetic_energy": "C 53%, H 25%, O 22%", "motion": "stretches C–O antisymmetrically"}, {"frequency_cm-1": 1294, "symmetry": "Ag", "relative_intensity": null, "raman_active": true, "kinetic_energy": "C 54%, H 28%, O 18%"}, {"frequency_cm-1": 1299, "symmetry": "Ag", "relative_intensity": null, "raman_active": true, "kinetic_energy": "C 80%, H 20%", "motion": "stretches C–C"}, {"frequency_cm-1": 1311, "symmetry": "Au", "relative_intensity": 2, "raman_active": false, "kinetic_energy": "C 57%, H 42%"}, {"frequency_cm-1": 1327, "symmetry": "Ag", "relative_intensity": null, "raman_active": true, "kinetic_energy": "H 70%, C 28%", "motion": "bends C₁₆H₁₂O₆ groups"}, {"frequency_cm-1": 1344, "symmetry": "Au", "relative_intensity": 1, "raman_active": false, "kinetic_energy": "H 62%, C 31%", "motion": "bends C₁₆H₁₂O₆ groups"}, {"frequency_cm-1": 1348, "symmetry": "Ag", "relative_intensity": null, "raman_active": true, "kinetic_energy": "H 51%, C 40%", "motion": "bends C₁₆H₁₂O₆ groups"}, {"frequency_cm-1": 1360, "symmetry": "Au", "relative_intensity": 4, "raman_active": false, "kinetic_energy": "H 47%, C 46%", "motion": "bends C₁₆H₁₂O₆ groups"}, {"frequency_cm-1": 1365, "symmetry": "Ag", "relative_intensity": null, "raman_active": true, "kinetic_energy": "C 81%", "motion": "stretches C–C antisymmetrically"}, {"frequency_cm-1": 1432, "symmetry": "Au", "relative_intensity": 17, "raman_active": false, "kinetic_energy": "C 57%, H 32%"}, {"frequency_cm-1": 1445, "symmetry": "Au", "relative_intensity": 6, "raman_active": false, "kinetic_energy": "C 72%, H 17%"}, {"frequency_cm-1": 1445, "symmetry": "Ag", "relative_intensity": null, "raman_active": true, "kinetic_energy": "C 48%, H 32%, O 20%"}, {"frequency_cm-1": 1453, "symmetry": "Ag", "relative_intensity": null, "raman_active": true, "kinetic_energy": "C 50%, H 44%"}, {"frequency_cm-1": 1461, "symmetry": "Au", "relative_intensity": 0, "raman_active": false, "kinetic_energy": "H 72%, C 21%", "motion": "bends C₁₆H₁₂O₆ groups"}, {"frequency_cm-1": 1469, "symmetry": "Ag", "relative_intensity": null, "raman_active": true, "kinetic_energy": "H 48%, C 48%"}, {"frequency_cm-1": 1524, "symmetry": "Au", "relative_intensity": 15, "raman_active": false, "kinetic_energy": "C 58%, H 40%"}, {"frequency_cm-1": 1544, "symmetry": "Au", "relative_intensity": 33, "raman_active": false, "kinetic_energy": "H 65%, C 23%", "motion": "bends H₂O groups"}, {"frequency_cm-1": 1548, "symmetry": "Ag", "relative_intensity": null, "raman_active": true, "kinetic_energy": "H 64%, C 23%", "motion": "bends H₂O groups"}, {"frequency_cm-1": 1561, "symmetry": "Ag", "relative_intensity": null, "raman_active": true, "kinetic_energy": "C 63%, H 36%"}, {"frequency_cm-1": 1590, "symmetry": "Au", "relative_intensity": 11, "raman_active": false, "kinetic_energy": "H 88%", "motion": "bends H₂O groups"}, {"frequency_cm-1": 1593, "symmetry": "Ag", "relative_intensity": null, "raman_active": true, "kinetic_energy": "H 88%", "motion": "bends H₂O groups"}, {"frequency_cm-1": 1596, "symmetry": "Au", "relative_intensity": 0, "raman_active": false, "kinetic_energy": "C 88%", "motion": "stretches C–C"}, {"frequency_cm-1": 1610, "symmetry": "Ag", "relative_intensity": null, "raman_active": true, "kinetic_energy": "C 93%", "motion": "stretches C–C"}, {"frequency_cm-1": 1615, "symmetry": "Au", "relative_intensity": 25, "raman_active": false, "kinetic_energy": "C 48%, H 33%, O 19%", "motion": "stretches C–O antisymmetrically"}, {"frequency_cm-1": 1616, "symmetry": "Ag", "relative_intensity": null, "raman_active": true, "kinetic_energy": "C 47%, H 34%, O 19%", "motion": "stretches C–O antisymmetrically"}, {"frequency_cm-1": 1636, "symmetry": "Ag", "relative_intensity": null, "raman_active": true, "kinetic_energy": "C 89%", "motion": "stretches C–C antisymmetrically"}, {"frequency_cm-1": 1644, "symmetry": "Au", "relative_intensity": 5, "raman_active": false, "kinetic_energy": "C 90%", "motion": "stretches C–C"}, {"frequency_cm-1": 2983, "symmetry": "Au", "relative_intensity": 3, "raman_active": false, "kinetic_energy": "H 94%", "motion": "stretches C–H"}, {"frequency_cm-1": 2983, "symmetry": "Ag", "relative_intensity": null, "raman_active": true, "kinetic_energy": "H 94%", "motion": "stretches C–H"}, {"frequency_cm-1": 3061, "symmetry": "Au", "relative_intensity": 0, "raman_active": false, "kinetic_energy": "H 91%", "motion": "stretches C–H antisymmetrically"}, {"frequency_cm-1": 3061, "symmetry": "Ag", "relative_intensity": null, "raman_active": true, "kinetic_energy": "H 91%", "motion": "stretches C–H antisymmetrically"}, {"frequency_cm-1": 3152, "symmetry": "Ag", "relative_intensity": null, "raman_active": true, "kinetic_energy": "H 92%", "motion": "stretches C–H"}, {"frequency_cm-1": 3152, "symmetry": "Au", "relative_intensity": 0, "raman_active": false, "kinetic_energy": "H 92%", "motion": "stretches C–H"}, {"frequency_cm-1": 3174, "symmetry": "Ag", "relative_intensity": null, "raman_active": true, "kinetic_energy": "H 92%", "motion": "stretches C–H"}, {"frequency_cm-1": 3177, "symmetry": "Au", "relative_intensity": 0, "raman_active": false, "kinetic_energy": "H 92%", "motion": "stretches C–H"}, {"frequency_cm-1": 3190, "symmetry": "Au", "relative_intensity": 0, "raman_active": false, "kinetic_energy": "H 92%", "motion": "stretches C–H"}, {"frequency_cm-1": 3191, "symmetry": "Ag", "relative_intensity": null, "raman_active": true, "kinetic_energy": "H 92%", "motion": "stretches C–H"}, {"frequency_cm-1": 3203, "symmetry": "Au", "relative_intensity": 0, "raman_active": false, "kinetic_energy": "H 92%", "motion": "stretches C–H"}, {"frequency_cm-1": 3204, "symmetry": "Ag", "relative_intensity": null, "raman_active": true, "kinetic_energy": "H 92%", "motion": "stretches C–H"}, {"frequency_cm-1": 3279, "symmetry": "Ag", "relative_intensity": null, "raman_active": true, "kinetic_energy": "H 94%", "motion": "stretches O–H"}, {"frequency_cm-1": 3286, "symmetry": "Au", "relative_intensity": 73, "raman_active": false, "kinetic_energy": "H 94%", "motion": "stretches O–H"}, {"frequency_cm-1": 3445, "symmetry": "Au", "relative_intensity": 42, "raman_active": false, "kinetic_energy": "H 96%", "motion": "stretches O–H"}, {"frequency_cm-1": 3447, "symmetry": "Ag", "relative_intensity": null, "raman_active": true, "kinetic_energy": "H 96%", "motion": "stretches O–H symmetrically"}, {"frequency_cm-1": 3503, "symmetry": "Ag", "relative_intensity": null, "raman_active": true, "kinetic_energy": "H 92%", "motion": "stretches O–H antisymmetrically"}, {"frequency_cm-1": 3504, "symmetry": "Au", "relative_intensity": 100, "raman_active": false, "kinetic_energy": "H 92%", "motion": "stretches O–H antisymmetrically"}, {"frequency_cm-1": 3555, "symmetry": "Ag", "relative_intensity": null, "raman_active": true, "kinetic_energy": "H 94%", "motion": "stretches O–H"}, {"frequency_cm-1": 3568, "symmetry": "Au", "relative_intensity": 49, "raman_active": false, "kinetic_energy": "H 94%", "motion": "stretches O–H"}]}, "ground_state": {"method": "r²SCAN+rVV10", "program": "dft", "energy_above_hull_meV_per_atom": 157, "magnetic_order": "ferromagnetic", "kind_of_order_is_decided_in_this_method": false}, "notes_on_the_results": {"notes": ["The Born charges, as means over directions and each element's atoms, are 2.21 for Co, 0.30 for H, 0.33 for C and −1.36 for O. A line's dipole needn't follow from the mean Born charges, since their principal values run from 1.82 to 2.89 for Co, from −0.13 to 1.50 for H, from −0.66 to 2.89 for C and from −3.11 to −0.39 for O.", "The remaining notes are on the crystal's structure and ground state.", "Its volume ends 6% smaller than in the measured structure from which it began. The calculation leaves out thermal and zero-point expansion.", "The magnetic order is undecided, since the lowest states are too close to rank with confidence.", "The gap depends on the order: in r²SCAN+rVV10 and on the same k-points, another state, with opposed spins and no net moment, has a gap that is 0.06 eV wider."]}, "run_times": {"this_property": ["r²SCAN+rVV10 finite-difference Γ-point phonons with their ground state (47 atoms, 40 k-points, spin-polarised): 35 min on 16 vCPUs (AMD EPYC).", "r²SCAN+rVV10 single point with Berry-phase polarisation, 142 runs (47 atoms, 72 k-points, spin-polarised): 51 s to 4.0 min each on 16 vCPUs, summing to 4.0 h.", "HSE06 single point (47 atoms, 12 k-points, spin-polarised): 85 s on 16 vCPUs (Intel Xeon).", "HSE06 DFPT permittivity and Born charges with their ground state (47 atoms, 12 k-points, further k-points of its own for the field's response, spin-polarised): 8.9 min on 32 vCPUs (Intel Xeon).", "Together these used 78 vCPU-hours."]}}